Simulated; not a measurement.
{"property": "segregation of a dopant, solute or vacancy to a planar fault", "host": "Cu", "host_structure": "fcc", "fault": "coherent twin boundary on (1 1 1)", "guest": "Ti on a site of Cu", "series": ["Guests on sites of Cu at the coherent twin boundary on (1 1 1) in fcc Cu"], "definition": "A segregation energy is that of the cell with the guest at a site, less that with it at the reference, 8.3 Å from the fault's middle. A negative one means that the fault binds the guest.", "method": "r²SCAN, with plane waves and PAW, in a fixed periodic cell of 192 sites, in which the faults lie 17 Å apart and the guest 8.8 Å from its images. The learned potential PET-MAD, which knows no charge, relaxed 15 starts, with the guest or its neighbours pushed off each site. r²SCAN relaxed every atom, from each ideal site, keeping each start's symmetry. The plane waves faded out smoothly about a cutoff of 450 eV, with Gaussian smearing of 0.2 eV, and energies are taken to zero width. It was relaxed on 4×4×1 k-points, and its energy is on 7×7×2. The DFT code's search for lower electronic states ran on each final structure, on the coarser mesh, and included magnetic ones. PBEsol and RPBE repeated the main sites as single points on r²SCAN's structures, at 360 and 360 eV. The structures were scaled by 0.997 for PBEsol and 1.027 for RPBE, which brings the pure host to that functional's own volume. There is no spin–orbit coupling, and no vibration or temperature. Neighbours are listed out to 3.08 Å, or to 1.22 times the nearest one's distance if that is more.", "known_errors": "No segregation energy has been checked directly. The changes that they imply in an intrinsic fault's energy missed their check against four measured alloys of Cu and Ag, with 5 to 10% of solute: all fell, as measured, but the median error was 75% (8 mJ/m²), and the three of Cu fell too far. Wider or longer cells, or denser k-meshes, moved the energies of ten substitutional solutes in nonmagnetic elemental metals by 0.005 eV (5%) on average, and at most by 0.02. Larger cells weren't tried in compounds. A search with three times the starts and no symmetry changed one of 13 cases drawn at random, none of them an interstitial, by over 0.01 eV. That was Ni in TiN, by 0.06, which can leave its site in several directions. A metal's expansion is an estimate, corrected by the finer mesh's stress and a guessed stiffness, and can differ by 0.05 Å from its relaxed structure's.", "segregation_energy_on_the_site_nearest_the_fault's_middle_eV": {"r2SCAN": 0.031, "PBEsol": 0.028, "RPBE": 0.024}, "agreement": "The methods agree on the sign. They span 0.007, or 25% of their mean size.", "lowest_site_near_the_fault": {"height_ang": -2.07, "segregation_energy_eV": {"r2SCAN": -0.011, "PBEsol": -0.01, "RPBE": -0.008}}, "sites": [{"height_ang": 0.0, "segregation_energy_eV": {"r2SCAN": 0.031, "PBEsol": 0.028, "RPBE": 0.024}, "r2SCAN": {"without_the_guest": {"stacking": "hexagonal", "neighbours_ang": "12 Cu at 2.530", "bader_charge_e": 0.0}, "neighbours_ang": "6 Cu at 2.565, 6 Cu at 2.582", "move_off_the_site_ang": 0.0, "bader_charge_e": 1.39, "segregation_on_the_coarser_mesh_eV": 0.047}}, {"height_ang": -2.07, "segregation_energy_eV": {"r2SCAN": -0.011, "PBEsol": -0.01, "RPBE": -0.008}, "r2SCAN": {"without_the_guest": {"stacking": "cubic", "neighbours_ang": "9 Cu at 2.528, 3 Cu at 2.532", "bader_charge_e": 0.0}, "neighbours_ang": "6 Cu at 2.565, 3 Cu at 2.573, 3 Cu at 2.580", "move_off_the_site_ang": 0.01, "bader_charge_e": 1.39, "segregation_on_the_coarser_mesh_eV": -0.003}}, {"height_ang": -4.13, "segregation_energy_eV": {"r2SCAN": 0.002}, "r2SCAN": {"without_the_guest": {"stacking": "cubic", "neighbours_ang": "12 Cu at 2.528", "bader_charge_e": 0.0}, "neighbours_ang": "6 Cu at 2.565, 6 Cu at 2.576", "move_off_the_site_ang": 0.0, "bader_charge_e": 1.39, "segregation_on_the_coarser_mesh_eV": 0.012}}, {"height_ang": -6.2, "segregation_energy_eV": {"r2SCAN": -0.002}, "r2SCAN": {"without_the_guest": {"stacking": "cubic", "neighbours_ang": "12 Cu at 2.528", "bader_charge_e": 0.0}, "neighbours_ang": "6 Cu at 2.565, 6 Cu at 2.576", "move_off_the_site_ang": 0.0, "bader_charge_e": 1.38, "segregation_on_the_coarser_mesh_eV": 0.007}}, {"height_ang": -8.26, "role": "the reference", "stands_at_eV": 0.0, "r2SCAN": {"without_the_guest": {"stacking": "cubic", "neighbours_ang": "12 Cu at 2.528", "bader_charge_e": 0.0}, "neighbours_ang": "6 Cu at 2.565, 6 Cu at 2.576", "move_off_the_site_ang": 0.0, "bader_charge_e": 1.38}}], "change_in_the_fault's_energy_for_each_percent_of_those_sites_mJ_per_m2": {"about": "It's an estimate for dilute guests spread at random, with no segregation. One part sums the energies on the 5 atomic planes of Cu nearest the fault, and is uncertain by about 0.7, from the reference alone. The other is from the fault's own stress, as each per cent changes the lattice by +0.152%, taken as alike along all axes.", "r2SCAN": 0.6, "its_parts": {"from_the_sites": 0.4, "from_the_lattice": 0.3}}, "relaxation_volume_at_the_reference_from_the_cell's_pressure_r2SCAN_ang3": 5.2, "clean_fault_r2SCAN": {"energy_mJ_per_m2": 24.3, "expansion_along_the_normal_ang": 0.01, "volume_for_each_site_ang3": 11.43}, "perfect_crystal_r2SCAN": {"space_group": "Fm-3m (225)", "unstrained_cell_to_which_the_indices_refer": {"a_ang": 3.576, "b_ang": 3.576, "c_ang": 3.576, "alpha": 90.0, "beta": 90.0, "gamma": 90.0}, "bulk_modulus_at_fixed_shape_and_sites_GPa": 162}, "structures_r2SCAN": {"about": "The atoms are those nearest the guest, in Å from it, with z along the fault's normal.", "cell_ang": [[7.585, -4.379, 0.0], [0.0, 8.759, 0.0], [0.0, 0.0, 33.043]], "at_a_height_of_0.0_ang": ["Ti 0.000 0.000 0.000", "Cu 1.295 2.214 0.000", "Cu 2.565 0.015 0.000", "Cu -1.270 -2.229 0.000", "Cu 1.270 -2.229 0.000", "Cu -2.565 0.015 0.000", "Cu -1.295 2.214 0.000", "Cu -1.284 0.741 -2.113", "Cu -1.284 0.741 2.113", "Cu 0.000 -1.483 -2.113", "Cu 0.000 -1.483 2.113", "Cu 1.284 0.741 -2.113", "Cu 1.284 0.741 2.113", "Cu -2.511 -1.450 -2.067", "Cu -2.511 -1.450 2.067", "Cu 2.511 -1.450 -2.067", "Cu 2.511 -1.450 2.067", "Cu 0.000 2.899 -2.067", "Cu 0.000 2.899 2.067", "Cu -3.783 -2.184 0.000", "Cu 0.000 4.368 0.000", "Cu 3.783 -2.184 0.000", "Cu -2.544 2.924 -2.082", "Cu -2.544 2.924 2.082", "Cu 1.260 -3.666 -2.082", "Cu 1.260 -3.666 2.082", "Cu -1.264 -0.730 -4.157", "Cu -1.264 -0.730 4.157", "Cu 0.000 1.459 -4.157", "Cu 0.000 1.459 4.157"], "at_the_reference": ["Ti 0.000 0.000 0.000", "Cu 1.282 2.221 0.000", "Cu 2.565 0.000 0.000", "Cu -1.282 -2.221 0.000", "Cu 1.282 -2.221 0.000", "Cu -2.565 0.000 0.000", "Cu -1.282 2.221 0.000", "Cu 1.285 0.742 -2.106", "Cu -1.285 -0.742 2.106", "Cu 1.285 -0.742 2.106", "Cu 0.000 -1.484 -2.106", "Cu 0.000 1.484 2.106", "Cu -1.285 0.742 -2.106", "Cu 2.517 1.453 2.069", "Cu -2.517 -1.453 -2.069", "Cu 0.000 -2.906 2.069", "Cu 2.517 -1.453 -2.069", "Cu -2.517 1.453 2.069", "Cu 0.000 2.906 -2.069", "Cu 3.793 2.190 0.000", "Cu 0.000 4.379 0.000", "Cu 3.793 -2.190 0.000", "Cu 2.540 -2.924 2.076", "Cu 1.262 -3.662 -2.076", "Cu -1.262 3.662 2.076", "Cu -2.540 2.924 -2.076", "Cu 1.263 0.729 4.151", "Cu -1.263 -0.729 -4.151", "Cu 0.000 -1.459 4.151", "Cu 1.263 -0.729 -4.151"]}, "run_times": ["r²SCAN relaxation of the perfect crystal, in the DFT code (1 atoms): 12 s on 8 vCPUs (AMD EPYC).", "r²SCAN relaxation of a fault, with single points of it and of the perfect crystal, in the DFT code, in which at least one calculation stopped for want of memory (16 atoms): 551 s on 16 vCPUs (AMD EPYC).", "a search of a guest's sites and forms on the learned potential PET-MAD (192 atoms): 98 s on 16 vCPUs (AMD EPYC).", "r²SCAN runs of the wide cell without a guest, in the DFT code, 2 runs (192 atoms): 75 to 359 s each on 16 vCPUs (AMD EPYC).", "r²SCAN relaxation and single point of a guest at one site, in the DFT code, 5 runs (192 atoms): 1,539 to 2,956 s each on 16 vCPUs (AMD EPYC).", "PBEsol search for the perfect crystal's volume, in the DFT code (1 atoms): 4 s on 8 vCPUs (AMD EPYC).", "PBEsol single points on r²SCAN's structures, in the DFT code, 3 runs (192 atoms): 667 to 1,103 s each on 16 vCPUs (AMD EPYC).", "RPBE search for the perfect crystal's volume, in the DFT code (1 atoms): 6 s on 8 vCPUs (AMD EPYC).", "RPBE single points on r²SCAN's structures, in the DFT code, 3 runs (192 atoms): 472 to 565 s each on 16 vCPUs (AMD EPYC)."]}